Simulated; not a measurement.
{"reaction": "[Sb(HO₂)(OH)₅]⁻ ⇌ [Sb(O₂)(OH)₅]²⁻ + H⁺", "what": "Loss of a proton from Sb(V) with 1 × peroxide, at a net charge of −1", "ligand": {"name": "peroxide", "as_a_neutral_molecule": "H₂O₂", "SMILES_without_its_movable_protons,_and_with_its_donors_numbered": "[O-:1][O-:2]"}, "about": "An equilibrium in water at 25 °C and infinite dilution, of the sort that decides what wet etches, cleans and polishes dissolve and keep in solution. A complex here has one central atom, and is given in its lowest form found, with whatever number of bound waters that has. Ions and ligands are crossed to fill series, so many of these species would really precipitate, polymerise or react further, or form too slowly to be seen, and none of that is considered.", "series": ["Loss of a proton from M(V) with 1 × peroxide, at a net charge of −1", "Loss of a proton from Sb(V) with 1 × L, at a net charge of −1", "Loss of a proton from Sb(V) with n × peroxide, at a net charge of −1", "Loss of a proton from Sb(V) with 1 × peroxide, at a net charge of q"], "method": {"solvent": "There are two models of the water, both inside a continuum. The fuller one gives each solute 12 explicit outer waters, beyond any that are bound to its centre. The other has no outer waters. The continuum has no hydrogen bonds, and hydrates small or highly charged ions too weakly, so without outer waters a reaction that neutralises charge is often too favourable by many powers of ten.", "structures": "The learned potential OrbMol-v2, with a cheap continuum and corrections from DFT, searched the number of bound waters, the donors, the protons' places, the shape and the conformation. The lowest forms were then relaxed in B3LYP-D4 by PySCF, in C-PCM water with SMD's radii, with def2-SVP on H to F, def2-TZVP on heavier atoms (less the main groups' f functions), and diffuse functions on N, chalcogens and halogens. They were ranked by their free energy in ωB97M-V, the main method, less 8 kJ/mol for each bound water, which is our estimate of its gain from outer waters. The lowest was given outer waters, as were any close second and any likely form with one or two more bound waters, which may last only among outer ones. The lowest of those was then taken, by that method and the potential's vibrations, or by DFT's own where those were in doubt. It's used in every method. The model with no outer waters uses the form from which that cluster was begun, which needn't be its own lowest. Except under its clusters, a species is described below as it is with no outer waters.", "outer_waters": "The learned potential searched about 250 arrangements of the outer waters on that form, and B3LYP-D4 relaxed the whole of the likeliest cluster in which the solute keeps its protons and ligands. Its vibrations are from one-sided differences of DFT's forces, less the potential's estimate of their anharmonic error. A solute X has the chemical potential of X(H₂O)₁₂, less that of (H₂O)₁₂ at a twelfth of the liquid's concentration. One minimum so stands for the liquid's many arrangements. Bound waters may come off as it relaxes, which leaves more than 12 outer ones, and those further ones are subtracted at water's own chemical potential. The solute's conformation isn't searched again among the waters, so it may keep an inner hydrogen bond that they would really open. A free ligand, or an ion with only water's ligands, usually has the mean of two or three independent searches. Any CCSD(T) value with outer waters is ωB97M-V's, plus what CCSD(T) changes in the reaction without them, in which each proton is for this counted as H₃O⁺ less H₂O. There is none if a species has another form among the waters.", "free_energies": "All methods share the terms for nuclear motion: a rigid rotor with B3LYP-D4's unscaled harmonic vibrations, from differences of its forces, with Grimme's free-rotor entropy for modes under about 100 cm⁻¹. Small imaginary wavenumbers, which waters' nearly free turns often give, count as real. The terms include the spin's multiplicity and the symmetry number, which for a complex and its clusters is that of its donors on the nearest ideal polyhedron, halved if it's chiral and its ligand isn't. A linear complex has the whole molecule's, if that is larger. Other forms, conformers and orbital degeneracy aren't counted. Solutes are at 1 mol/L, and water is the pure liquid.", "energies": "Final energies are single points by PySCF, in the def2-TZVPD basis with density fitting, in SMD's continuum of water at 25 °C, with SMD18's radii for Br and I and at least 2 Å for each metal. Elements past Kr have def2's scalar-relativistic core potentials, and there is no other relativity, no spin–orbit coupling and no counterpoise correction. The second continuum is C-PCM, with 1.2 times the van der Waals radii (1.32 Å for H, and at least 2.4 Å for metals) and no surface tensions. The values in a vacuum are on the same structures. There most ions with two or more negative charges don't bind their last electrons, which only the basis holds in. CCSD(T) is a composite estimate of its basis limit in a vacuum, with ωB97M-V's solvation energy added: Hartree–Fock in quadruple zeta, MP2's correlation extrapolated from triple and quadruple zeta (both by PySCF), and Psi4's DLPNO-CCSD(T) less its local MP2 in triple zeta, with its normal cut-offs, but for a tight one on pairs and looser ones on triples. The bases are jun-cc-pV(n+d)Z for H, B to F and Al to Cl, cc-pwCVnZ for the d block, and aug-cc-pwCVnZ less its highest diffuse shell for the heavier p block, with core potentials from Cu on. The d block's outer cores and the heavier p block's d shells are correlated, and other cores are frozen. On 14 small reactions of ours, the local approximation was 0.014 eV (0.6% of their mean size) from canonical CCSD(T) on average, and at most 0.04 eV (3%), and bound every complex a little too weakly.", "water": "With outer waters, a water molecule's chemical potential is the step from (H₂O)₁₂ to (H₂O)₁₃, by the means of about 16 searches of each. Without them, it's that of one molecule in the continuum, at 55.34 mol/L.", "protons": "With outer waters, the proton's chemical potential is calculated, as the step from (H₂O)₁₂ to H⁺(H₂O)₁₂. Without them it isn't calculated: its hydration free energy is −1112.5 kJ/mol, which Tissandier and colleagues derived from measurements (as given by Kelly, Cramer and Truhlar, J. Phys. Chem. B 111, 408).", "properties": "Charges, spins and Wiberg's bond orders are of ωB97M-V's orbitals in SMD, in intrinsic atomic orbitals that are built on the free atoms' Hartree–Fock orbitals. The frontier levels are that calculation's too, where the lowest empty one is often a diffuse state, and the dipole is about the centre of mass.", "tests": "Of 464 species that were searched again with twice the starts, 13 came out over 14 kJ/mol lower with outer waters, which is 2.5 powers of ten in a constant, and 13 as much higher. The largest fall was 25 kJ/mol. Of 925 searches of outer waters on ions that had several, 1 ended over 25 kJ/mol above their middle one, or the lower of two. Such a stray is left out, but wouldn't be noticed in a complex with a ligand, which nearly always has only one. In 189 reactions with no outer waters, ωB97M-V/def2-QZVPPD was 2.9 kJ/mol from the main method on average (4.2% of their free energies' mean size). In 189 reactions with no outer waters, ωB97M-V by Psi4 was 0.9 kJ/mol from the main method on average (1.3% of their free energies' mean size).", "runs": "The runs below include those on rival forms, whose warnings needn't apply to the forms that are used."}, "results": [{"model": "with 12 outer waters", "equation": "[Sb(HO₂)(OH)₅]⁻ ⇌ [Sb(O₂)(OH)₅]²⁻ + H⁺", "known_error": "Against 183 pKa values of complexes and oxoacids that were measured, or follow from measured constants, ωB97M-V's values with 12 outer waters were 1.6 powers of ten off on average (26% of their mean size), with a mean error of −0.3. The other methods' average misses were: PBE0-D3(BJ) 2.2, r²SCAN-D4 2.6, CCSD(T) 2.1 (on 81). Between like-charged cases that differ only in the ion or the ligand, the 1548 changes were off by 55% of their measured mean size, and 90% of the 1221 of a power of ten or more had the right sign. Within one oxidation state, the 563 changes were off by 80% of their measured mean size, and 85% of the 362 of a power of ten or more had the right sign. The check of ωB97M-V, whose marks were 2 powers of ten, 50% and 85%, was missed. For the 29 with this case's charges, the mean error was +0.0, with a standard deviation of 1.6. Too few have this ion or this ligand to give an error for those.", "scatter": "Independent searches of one solute's outer waters scatter by about 6 kJ/mol, which here is a standard deviation of about 1.4 in the value.", "pKa": {"ωB97M-V": 14.1, "PBE0-D3(BJ)": 12.5, "r²SCAN-D4": 11.2, "CCSD(T)": 14.2}, "agreement": "The 4 methods agree in sign, and span 3.0, or 21% of ωB97M-V's value. They share the structures and the model of the water, whose errors aren't in that spread."}, {"model": "with no outer waters", "equation": "[Sb(HO₂)(OH)₅]⁻ ⇌ [Sb(O₂)(OH)₅]²⁻ + H⁺", "known_error": "Against 184 pKa values of complexes and oxoacids that were measured, or follow from measured constants, ωB97M-V's values with no outer waters were 3.7 powers of ten off on average (61% of their mean size), with a mean error of −1.6. The other methods' average misses were: PBE0-D3(BJ) 3.7, r²SCAN-D4 3.6, LC-ωPBE-D3(BJ) 3.8, CCSD(T) 4.3 (on 98). Between like-charged cases that differ only in the ion or the ligand, the 1583 changes were off by 91% of their measured mean size, and 87% of the 1256 of a power of ten or more had the right sign. Within one oxidation state, the 564 changes were off by 118% of their measured mean size, and 85% of the 363 of a power of ten or more had the right sign. The check of ωB97M-V, whose marks were 2 powers of ten, 50% and 85%, was missed. For the 29 with this case's charges, the mean error was +2.8, with a standard deviation of 2.9. Too few have this ion or this ligand to give an error for those.", "pKa": {"ωB97M-V": 17.9, "PBE0-D3(BJ)": 20.1, "r²SCAN-D4": 18.5, "LC-ωPBE-D3(BJ)": 20.6, "CCSD(T)": 19.6}, "agreement": "The 5 methods agree in sign, and span 2.7, or 15% of ωB97M-V's value. They share the structures and the model of the water, whose errors aren't in that spread.", "in_another_continuum": {"ωB97M-V in C-PCM": 22.7}}], "free_energy's_parts_kJ_per_mol": {"ωB97M-V energy in a vacuum": 1879.2, "ωB97M-V SMD solvation": -614.4, "the protons' cited hydration": -1112.5, "B3LYP-D4 nuclear motion, with spin and symmetry": -50.2, "total with no outer waters": 102.1, "ωB97M-V change to the model with outer waters": -21.7, "total with 12 outer waters": 80.4}, "species": [{"species": "[Sb(HO₂)(OH)₅]⁻", "spin": "singlet", "coordination_number": 6, "shape": "octahedral", "opposite_each_other": ["O of HO₂ and OH", "OH and OH", "OH and OH"], "bonds_to_the_centre": [{"donor": "O of HO₂", "B3LYP-D4_lengths_Å": [2.082], "ωB97M-V_bond_orders": [0.48]}, {"donor": "OH", "B3LYP-D4_lengths_Å": [2.005, 2.006, 2.01, 2.02, 2.03], "ωB97M-V_bond_orders": [0.58, 0.59, 0.58, 0.57, 0.55]}], "ωB97M-V_charges_e": {"Sb": 2.38, "HO₂": -0.62, "OH, on average": -0.55}, "the_ligands'_movable_protons_are_on": {"O": 1}, "most_positive_proton": {"on": "O", "ωB97M-V_charge_e": 0.401, "B3LYP-D4_bond_length_Å": 0.979}, "ωB97M-V_levels_eV": {"highest filled": -9.78, "lowest empty": 0.396}, "ωB97M-V_dipole_D": 6.23, "ωB97M-V_SMD_solvation_energy_kJ_per_mol": -303.8, "CCSD_T1_diagnostic": 0.0151, "B3LYP-D4_zero_point_energy_kJ_per_mol": 216.9, "symmetry_number": 4, "searched": {"relaxations by the learned potential": 132, "constitutions ranked by DFT": 13, "forms that DFT began to relax": 7}, "B3LYP-D4_harmonic_wavenumbers_cm⁻¹": "62i 123 138 164 166 184 206 222 224 233 236 241 262 277 284 305 391 480 493 529 544 555 559 905 915 921 928 937 944 1370 3624 3740 3770 3771 3772 3778", "B3LYP-D4_atoms_Å": "Sb 0.000 0.000 0.000; O -0.981 1.806 0.333; O -0.016 2.867 0.515; O 1.296 0.895 -1.242; O 1.225 0.497 1.540; O -1.374 -0.753 1.275; O -1.182 -0.355 -1.586; O 0.890 -1.770 -0.303; H 0.502 2.558 1.286; H 1.273 1.853 -1.076; H 0.835 0.172 2.369; H -1.341 -1.723 1.241; H -1.971 -0.843 -1.299; H 1.598 -1.896 0.351", "its_clusters_with_outer_waters": [{"hydrogen_bonds_given_to_the_outer_waters": 5, "hydrogen_bonds_taken_from_them": 7, "ωB97M-V_charge_on_them_e": -0.2, "B3LYP-D4_bonds_to_the_centre_Å": {"O of HO₂": [2.072], "OH": [1.997, 2.005, 2.005, 2.027, 2.039]}, "ωB97M-V_chemical_potential_less_that_with_no_outer_waters_kJ_per_mol": -2.2}], "the_first_cluster's_B3LYP-D4_atoms_Å": "Sb 0.000 0.000 0.000; O -0.987 1.749 0.511; O -0.453 2.357 1.706; O 0.873 0.888 -1.572; O 1.515 0.532 1.257; O -0.934 -0.907 1.554; O -1.519 -0.368 -1.244; O 0.940 -1.724 -0.406; H -1.234 2.307 2.338; H 1.341 1.725 -1.323; H 1.179 1.283 1.784; H -0.825 -1.876 1.502; H -2.295 -0.799 -0.802; H 1.789 -1.559 -0.870; O -0.147 -3.742 1.027; H 0.319 -3.748 1.898; H 0.367 -3.126 0.452; O 2.410 3.120 -1.027; H 3.080 2.590 -0.546; H 1.944 3.649 -0.337; O 2.598 -1.309 2.934; H 2.816 -0.807 3.733; H 2.161 -0.653 2.332; O 3.937 1.098 0.218; H 3.083 0.867 0.670; H 4.608 1.128 0.916; O -2.824 -3.995 0.628; H -1.847 -3.918 0.773; H -2.930 -4.717 -0.009; O 3.159 -0.634 -1.904; H 3.668 -0.179 -1.202; H 2.368 -0.052 -1.992; O 1.135 -3.550 3.447; H 1.782 -4.253 3.613; H 1.677 -2.734 3.290; O -3.780 -1.539 -0.195; H -3.465 -2.440 0.062; H -3.842 -1.061 0.658; O -3.381 -0.242 2.300; H -2.449 -0.519 2.060; H -3.656 -0.843 3.009; O 0.920 4.550 0.817; H 0.382 3.824 1.213; H 1.426 4.919 1.557; O -2.436 1.727 -2.724; H -3.248 1.398 -3.135; H -2.105 0.967 -2.182; O -2.608 2.195 3.229; H -2.969 1.308 2.966; H -2.416 2.122 4.177"}, {"species": "[Sb(O₂)(OH)₅]²⁻", "spin": "singlet", "coordination_number": 6, "shape": "octahedral", "opposite_each_other": ["O of O₂ and OH", "OH and OH", "OH and OH"], "bonds_to_the_centre": [{"donor": "O of O₂", "B3LYP-D4_lengths_Å": [2.047], "ωB97M-V_bond_orders": [0.56]}, {"donor": "OH", "B3LYP-D4_lengths_Å": [2.01, 2.018, 2.026, 2.027, 2.044], "ωB97M-V_bond_orders": [0.59, 0.56, 0.56, 0.55, 0.54]}], "ωB97M-V_charges_e": {"Sb": 2.35, "O₂": -1.42, "OH, on average": -0.59}, "most_positive_proton": {"on": "O", "ωB97M-V_charge_e": 0.392, "B3LYP-D4_bond_length_Å": 0.971}, "ωB97M-V_levels_eV": {"highest filled": -8.057, "lowest empty": 0.575}, "ωB97M-V_dipole_D": 7.57, "ωB97M-V_SMD_solvation_energy_kJ_per_mol": -918.1, "CCSD_T1_diagnostic": 0.0173, "B3LYP-D4_zero_point_energy_kJ_per_mol": 183.6, "symmetry_number": 4, "searched": {"relaxations by the learned potential": 132, "constitutions ranked by DFT": 14, "forms that DFT began to relax": 7}, "other_forms": [{"form": "[SbO(HO₂)(OH)₄]²⁻", "spin": "singlet", "shape": "octahedral", "donors": {"O of HO₂": 1, "OH": 4, "O": 1}, "the_ligands'_movable_protons_are_on": {"O": 1}, "free_energy_above_it_with_no_outer_waters_kJ_per_mol": {"ωB97M-V": -0.7, "PBE0-D3(BJ)": -1.5, "r²SCAN-D4": -1.1, "LC-ωPBE-D3(BJ)": -1.1}}], "B3LYP-D4_harmonic_wavenumbers_cm⁻¹": "56 143 151 163 170 177 206 214 228 234 244 254 261 270 319 474 489 518 524 545 557 750 856 860 874 909 920 1230 2980 3776 3781 3785 3786", "B3LYP-D4_atoms_Å": "Sb 0.000 0.000 0.000; O -0.694 0.767 1.767; O -1.955 1.513 1.569; O 1.491 -0.867 1.063; O 0.691 -0.685 -1.767; O -1.625 0.786 -0.885; O -0.894 -1.802 0.248; O 1.165 1.644 -0.338; H 2.232 -0.243 1.120; H 1.206 0.012 -2.204; H -2.032 1.206 -0.062; H -1.786 -1.759 -0.131; H 1.003 2.289 0.369", "forms_compared_with_outer_waters": {"about": "Each is from its own search, and as DFT left it. Their free energies are by ωB97M-V and the learned potential's vibrations, and are unsure by about 10 kJ/mol. ", "forms": [{"form": "[Sb(O₂)(OH)₅]²⁻", "spin": "singlet", "shape": "octahedral", "donors": {"O of O₂": 1, "OH": 5}, "free_energy_kJ_per_mol": 0}, {"form": "[SbO(HO₂)(OH)₄]²⁻", "spin": "singlet", "shape": "octahedral", "donors": {"O of HO₂": 1, "OH": 4, "O": 1}, "the_ligands'_movable_protons_are_on": {"O": 1}, "free_energy_kJ_per_mol": 3}]}, "its_clusters_with_outer_waters": [{"hydrogen_bonds_given_to_the_outer_waters": 4, "hydrogen_bonds_taken_from_them": 10, "ωB97M-V_charge_on_them_e": -0.63, "B3LYP-D4_bonds_to_the_centre_Å": {"O of O₂": [2.047], "OH": [2.003, 2.012, 2.019, 2.038, 2.048]}, "ωB97M-V_chemical_potential_less_that_with_no_outer_waters_kJ_per_mol": -30.9}], "the_first_cluster's_B3LYP-D4_atoms_Å": "Sb 0.000 0.000 0.000; O -0.963 1.032 1.482; O -1.820 2.093 0.955; O 1.094 -0.857 1.464; O 0.956 -0.967 -1.484; O -1.242 0.921 -1.328; O -1.194 -1.593 0.219; O 1.392 1.488 -0.202; H 1.942 -0.376 1.580; H 1.534 -0.341 -1.972; H -1.643 1.614 -0.741; H -1.660 -1.876 -0.603; H 1.000 2.368 0.039; O -2.593 -2.577 -2.004; H -3.116 -1.751 -2.110; H -1.846 -2.472 -2.640; O 2.314 1.253 -2.761; H 1.476 1.431 -3.244; H 2.087 1.502 -1.833; O 3.417 0.846 1.449; H 4.123 0.440 0.923; H 2.767 1.190 0.781; O 0.118 3.821 0.441; H -0.684 3.240 0.612; H 0.365 4.133 1.338; O 0.431 4.449 3.188; H 0.379 5.389 3.415; H -0.494 4.107 3.298; O -0.347 -2.120 -3.544; H 0.124 -1.675 -2.789; H -0.518 -1.411 -4.182; O -0.284 1.679 -3.738; H -0.588 0.998 -4.356; H -0.657 1.409 -2.858; O -2.437 -1.977 2.634; H -1.682 -1.719 3.205; H -2.069 -1.845 1.727; O -3.678 -0.040 -1.991; H -3.994 0.426 -2.780; H -2.759 0.301 -1.827; O -2.075 3.336 3.268; H -2.788 3.988 3.199; H -2.046 2.878 2.370; O -4.242 0.981 0.663; H -4.195 0.612 -0.240; H -3.341 1.391 0.797; O -0.048 -1.140 3.909; H 0.425 -1.870 4.335; H 0.393 -1.032 3.025"}], "run_times": ["a search by a learned potential (OrbMol-v2, with a cheap continuum), with single points and forces by B3LYP-D4 in C-PCM water in PySCF, 2 runs (13 to 17 atoms): 262 to 329 s each on 8 vCPUs (AMD EPYC).", "relaxation of the likeliest forms by B3LYP-D4 in C-PCM water, in PySCF, 2 runs (13 to 14 atoms): 446 to 540 s each on 8 vCPUs (AMD EPYC).", "a search by a learned potential (OrbMol-v2, with a cheap continuum), with single points by B3LYP-D4 in C-PCM water in PySCF (3 atoms): 18 s on 8 vCPUs (AMD EPYC).", "relaxation of the likeliest forms by B3LYP-D4 in C-PCM water, in PySCF (3 atoms): 17 s on 4 vCPUs (AMD EPYC).", "vibrations by B3LYP-D4 in C-PCM water, in PySCF (3 atoms): 5 s on 4 vCPUs (AMD EPYC).", "def2-TZVPD single points in PySCF, in four functionals in SMD water, and in ωB97M-V also in C-PCM and a vacuum, 9 runs (3 to 14 atoms): 11 to 402 s each on 4 vCPUs (AMD EPYC, Intel Xeon).", "vibrations by B3LYP-D4 in C-PCM water, in PySCF, 3 runs (13 to 14 atoms): 153 to 201 s each on 16 vCPUs (AMD EPYC, Intel Xeon).", "a search of outer waters by a learned potential (OrbMol-v2, with a cheap continuum), 3 runs (49 to 50 atoms): 564 to 889 s each on 32 vCPUs (AMD EPYC, Intel Xeon).", "relaxation with outer waters by B3LYP-D4 in C-PCM water, in PySCF, 3 runs (49 to 50 atoms): 673 to 1,291 s each on 16 vCPUs (AMD EPYC).", "vibrations with outer waters by B3LYP-D4 in C-PCM water, in PySCF, 4 runs (49 to 50 atoms): 1,837 to 2,086 s each on 32 vCPUs (AMD EPYC, Intel Xeon).", "def2-TZVPD single points in PySCF, in three functionals in SMD water, 3 runs (49 to 50 atoms): 843 to 1,229 s each on 16 vCPUs (AMD EPYC, Intel Xeon)."]}